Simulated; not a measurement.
{"formula": "BiMg2MnO6", "space_group": "R3", "property": "orbital make-up of the electronic states", "method": {"name": "r²SCAN+U (U = 1.7 eV on Mn), with Löwdin's projections of the states", "program": "our DFT code", "known_error": "In our tests on eleven compounds of Cr to Ni, VASP's U, which acts on other orbitals than our DFT code's, gave the d states 1 to 9 points more of the valence edge, in one made the lowest empty state another band's, and moved the d states' centre up by up to 0.4 eV and the anion's p down by up to 0.6 in the five where those were compared, while another choice of orbitals often changes a share by 10 to 60% of itself."}, "notes": ["Our DFT code projects the states on free atoms' orbitals, made orthogonal by Löwdin's method, and our own script averages over energy, so counts and shares are approximate.", "A shell's centre is the mean energy of the middle 80% of its filled states, over all its element's atoms, and its marks are the means around their 10% and 90% points. Its count includes its share of the bonds, so a formally empty shell has one too.", "What a shell has below the lowest energy that is counted, as in the 2s bands of N, O and F, is left out, so its count can be short.", "Energies are from the valence-band top, and states are counted down to −12 eV, or −17 for Bi 6s. A shell may have gaps between its marks, so its centre is a mean and needn't be a level. Weight in a distant band can pull a mark far out, and the centre too.", "The U lowers the filled states of the shell that it acts on and raises the empty ones, so these figures depend on its size.", "The shares of the highest filled and the lowest empty state are means over any states that are degenerate with them. Those within 0.3 eV can differ, since a flatter band nearby can outweigh that state.", "The rest of the states lies in shells that aren't named, such as most elements' outer s, or in no orbital, as between the atoms. Most metals' empty p shells aren't projected on, so their neighbours' counts and shares take in part of that weight.", "These states are calculated without spin–orbit coupling, which would split Bi 6p.", "The remaining notes are on the crystal's structure and ground state.", "In our tests on oxides, the gap in r²SCAN with a U missed measured ones by 0.5 eV on average, and was about as often too wide as too narrow.", "r²SCAN+U can choose the wrong magnetic order, or give one to a crystal that really has none."], "caution": "The crystal's structure or ground state is in some doubt; see the notes after the results.", "values": {"filled_shells": {"Bi 6s": {"electrons_per_atom": 1.5, "centre_eV": -8.94, "lower_mark_eV": -10.3, "upper_mark_eV": -0.7}, "Bi 6p": {"electrons_per_atom": 1.2, "centre_eV": -4.98, "lower_mark_eV": -6.3, "upper_mark_eV": -2.7}, "Mn 3d": {"electrons_per_atom": 4.8, "centre_eV": -4.58, "lower_mark_eV": -6.3, "upper_mark_eV": -2.0}, "O 2p": {"electrons_per_atom": 5.1, "centre_eV": -3.33, "lower_mark_eV": -5.8, "upper_mark_eV": -1.6}}, "shares_within_0.3_eV_of_the_valence_band_top_percent": {"O 2p": 67, "Bi 6s": 22, "Mn 3d": 7, "the rest": 4}, "shares_within_0.3_eV_of_the_conduction_band_bottom_percent": {"O 2p": 63, "Mn 3d": 16, "Bi 6s": 15, "Bi 6p": 1, "the rest": 5}, "shares_of_the_highest_filled_state_percent": {"O 2p": 63, "Bi 6s": 23, "Mn 3d": 10, "the rest": 4}, "shares_of_the_lowest_empty_state_percent": {"O 2p": 66, "Bi 6s": 16, "the rest": 18}, "other_spins_edge_below_the_valence_band_top_eV": 1.19, "other_spins_edge_above_the_conduction_band_bottom_eV": 2.29, "top_and_bottom_have_opposite_spins": true}, "structure": {"cell": {"a": 5.222, "c": 14.027}, "sites": [["Bi", "3a", 0, 0, 0], ["Mg", "3a", 0, 0, 0.21], ["Mg", "3a", 0, 0, 0.7215], ["Mn", "3a", 0, 0, 0.515], ["O", "9b", -0.0018, 0.6427, 0.7835], ["O", "9b", 0.0681, 0.3748, 0.2736]], "relaxed_in": "r²SCAN+U (U = 1.7 eV on Mn)", "starting_structure": "a calculated one from the Alexandria database"}, "ground_state": {"method": "r²SCAN+U", "program": "our DFT code", "energy_above_hull_meV_per_atom": 110, "magnetic_order": "ferromagnetic"}, "notes_on_the_results": {"notes": ["The remaining notes are on the crystal's structure and ground state.", "The electrons with a U may settle in several states, and this is the lowest that a search found in this cell."]}, "run_times": {"this_property": ["Our DFT code, r²SCAN+U single point with density of states (10 atoms, 8×8×8 k-mesh, 13×13×13 k-mesh for the density of states, spin-polarised): 70 s on 16 vCPUs (AMD EPYC)."]}}